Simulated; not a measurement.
{"formula": "Ba3Al2P4", "space_group": "Pnma", "property": "infrared spectrum", "method": {"name": "r²SCAN+rVV10, from the harmonic vibrations at Γ and the Born charges, with the response to a field in r²SCAN", "program": "dft", "known_error": "In our tests of r²SCAN on 200 measured infrared and Raman lines of 41 crystals, half of the frequencies were within 1.6% and nine in ten within 7%, soft ones worst, but no intensity was compared with a measurement."}, "notes": ["By symmetry, the optical modes are 15Ag + 12B1g + 15B2g + 12B3g, seen in Raman spectra alone; 14B1u + 11B2u + 14B3u, seen in infrared spectra alone; and 12Au, seen in neither.", "Only a few kinds of bond are examined in naming a mode's motion, so it may also stretch others.", "The lines are at their harmonic, transverse frequencies. Stability away from Γ wasn't calculated. Intensities are areas, averaged over directions and for a mole of the formula as it's written. A relative one has the largest as 100, and is null where symmetry forbids the line. Brackets give the direction of the field that is absorbed. Only the main shares of the kinetic energy are given.", "The remaining notes are on the crystal's structure and ground state.", "The gap in r²SCAN+rVV10 is typically 20 to 30% too narrow, by our tests."], "caution": "Some of these results are doubtful; see the notes after them.", "structure": {"cell": {"a": 7.264, "b": 11.532, "c": 11.602}, "sites": [["Ba", "4c", 0.0963, 0.25, 0.2341], ["Ba", "8d", 0.0784, 0.0772, 0.8614], ["Al", "8d", 0.0582, 0.125, 0.536], ["P", "4c", 0.3074, 0.25, 0.4721], ["P", "4c", 0.4096, 0.25, 0.8308], ["P", "8d", 0.1531, 0.5568, 0.6128]], "relaxed_in": "r²SCAN+rVV10", "starting_structure": "a calculated one from the Materials Project"}, "values": {"infrared_active_lines": 39, "strongest_line_cm-1": 360, "its_intensity_km_per_mol": 808, "total_intensity_km_per_mol": 5318, "highest_polar_longitudinal_frequency_cm-1": 439, "lines": [{"frequency_cm-1": 46, "symmetry": "B1g", "relative_intensity": null, "raman_active": true, "kinetic_energy": "Ba 96%"}, {"frequency_cm-1": 49, "symmetry": "Ag", "relative_intensity": null, "raman_active": true, "kinetic_energy": "Ba 92%"}, {"frequency_cm-1": 57, "symmetry": "B3g", "relative_intensity": null, "raman_active": true, "kinetic_energy": "Ba 97%"}, {"frequency_cm-1": 58, "symmetry": "Au", "relative_intensity": null, "raman_active": false, "kinetic_energy": "Ba 93%"}, {"frequency_cm-1": 58, "symmetry": "B2u (∥ b)", "relative_intensity": 5, "raman_active": false, "kinetic_energy": "Ba 86%"}, {"frequency_cm-1": 58, "symmetry": "Ag", "relative_intensity": null, "raman_active": true, "kinetic_energy": "Ba 97%"}, {"frequency_cm-1": 60, "symmetry": "B3u (∥ a)", "relative_intensity": 0, "raman_active": false, "kinetic_energy": "Ba 98%"}, {"frequency_cm-1": 62, "symmetry": "Au", "relative_intensity": null, "raman_active": false, "kinetic_energy": "Ba 96%"}, {"frequency_cm-1": 62, "symmetry": "Au", "relative_intensity": null, "raman_active": false, "kinetic_energy": "Ba 89%"}, {"frequency_cm-1": 65, "symmetry": "B3g", "relative_intensity": null, "raman_active": true, "kinetic_energy": "Ba 97%"}, {"frequency_cm-1": 66, "symmetry": "B2g", "relative_intensity": null, "raman_active": true, "kinetic_energy": "Ba 87%"}, {"frequency_cm-1": 66, "symmetry": "B1g", "relative_intensity": null, "raman_active": true, "kinetic_energy": "Ba 97%"}, {"frequency_cm-1": 69, "symmetry": "B2u (∥ b)", "relative_intensity": 0, "raman_active": false, "kinetic_energy": "Ba 97%"}, {"frequency_cm-1": 70, "symmetry": "B1u (∥ c)", "relative_intensity": 0, "raman_active": false, "kinetic_energy": "Ba 95%"}, {"frequency_cm-1": 73, "symmetry": "B1u (∥ c)", "relative_intensity": 0, "raman_active": false, "kinetic_energy": "Ba 83%"}, {"frequency_cm-1": 73, "symmetry": "B2g", "relative_intensity": null, "raman_active": true, "kinetic_energy": "Ba 95%"}, {"frequency_cm-1": 76, "symmetry": "B3u (∥ a)", "relative_intensity": 1, "raman_active": false, "kinetic_energy": "Ba 93%"}, {"frequency_cm-1": 79, "symmetry": "B3g", "relative_intensity": null, "raman_active": true, "kinetic_energy": "Ba 99%"}, {"frequency_cm-1": 80, "symmetry": "Ag", "relative_intensity": null, "raman_active": true, "kinetic_energy": "Ba 94%"}, {"frequency_cm-1": 82, "symmetry": "B3u (∥ a)", "relative_intensity": 4, "raman_active": false, "kinetic_energy": "Ba 96%"}, {"frequency_cm-1": 82, "symmetry": "Au", "relative_intensity": null, "raman_active": false, "kinetic_energy": "Ba 71%, P 19%"}, {"frequency_cm-1": 87, "symmetry": "B1g", "relative_intensity": null, "raman_active": true, "kinetic_energy": "Ba 96%"}, {"frequency_cm-1": 87, "symmetry": "B2g", "relative_intensity": null, "raman_active": true, "kinetic_energy": "Ba 90%"}, {"frequency_cm-1": 88, "symmetry": "B2u (∥ b)", "relative_intensity": 0, "raman_active": false, "kinetic_energy": "Ba 83%"}, {"frequency_cm-1": 89, "symmetry": "Ag", "relative_intensity": null, "raman_active": true, "kinetic_energy": "Ba 98%"}, {"frequency_cm-1": 90, "symmetry": "B1u (∥ c)", "relative_intensity": 0, "raman_active": false, "kinetic_energy": "Ba 89%"}, {"frequency_cm-1": 95, "symmetry": "B3g", "relative_intensity": null, "raman_active": true, "kinetic_energy": "Ba 98%"}, {"frequency_cm-1": 96, "symmetry": "B1g", "relative_intensity": null, "raman_active": true, "kinetic_energy": "Ba 98%"}, {"frequency_cm-1": 97, "symmetry": "Ag", "relative_intensity": null, "raman_active": true, "kinetic_energy": "Ba 89%"}, {"frequency_cm-1": 98, "symmetry": "B2u (∥ b)", "relative_intensity": 25, "raman_active": false, "kinetic_energy": "P 49%, Ba 34%, Al 17%"}, {"frequency_cm-1": 100, "symmetry": "B3u (∥ a)", "relative_intensity": 2, "raman_active": false, "kinetic_energy": "Ba 95%"}, {"frequency_cm-1": 103, "symmetry": "Au", "relative_intensity": null, "raman_active": false, "kinetic_energy": "P 44%, Ba 37%, Al 20%"}, {"frequency_cm-1": 104, "symmetry": "B2g", "relative_intensity": null, "raman_active": true, "kinetic_energy": "Ba 92%"}, {"frequency_cm-1": 107, "symmetry": "B2g", "relative_intensity": null, "raman_active": true, "kinetic_energy": "Ba 89%"}, {"frequency_cm-1": 113, "symmetry": "B1u (∥ c)", "relative_intensity": 5, "raman_active": false, "kinetic_energy": "Ba 90%"}, {"frequency_cm-1": 130, "symmetry": "B3u (∥ a)", "relative_intensity": 62, "raman_active": false, "kinetic_energy": "P 55%, Ba 31%"}, {"frequency_cm-1": 134, "symmetry": "Au", "relative_intensity": null, "raman_active": false, "kinetic_energy": "P 74%, Al 17%"}, {"frequency_cm-1": 135, "symmetry": "B1u (∥ c)", "relative_intensity": 8, "raman_active": false, "kinetic_energy": "P 65%, Ba 22%"}, {"frequency_cm-1": 136, "symmetry": "B2u (∥ b)", "relative_intensity": 8, "raman_active": false, "kinetic_energy": "P 72%, Al 18%"}, {"frequency_cm-1": 140, "symmetry": "B1u (∥ c)", "relative_intensity": 52, "raman_active": false, "kinetic_energy": "P 51%, Ba 27%, Al 23%"}, {"frequency_cm-1": 145, "symmetry": "B3u (∥ a)", "relative_intensity": 1, "raman_active": false, "kinetic_energy": "P 60%, Al 32%"}, {"frequency_cm-1": 145, "symmetry": "Ag", "relative_intensity": null, "raman_active": true, "kinetic_energy": "P 94%"}, {"frequency_cm-1": 150, "symmetry": "B1g", "relative_intensity": null, "raman_active": true, "kinetic_energy": "P 92%"}, {"frequency_cm-1": 151, "symmetry": "B3g", "relative_intensity": null, "raman_active": true, "kinetic_energy": "P 85%"}, {"frequency_cm-1": 155, "symmetry": "B2g", "relative_intensity": null, "raman_active": true, "kinetic_energy": "P 91%"}, {"frequency_cm-1": 156, "symmetry": "B1g", "relative_intensity": null, "raman_active": true, "kinetic_energy": "P 75%, Al 21%"}, {"frequency_cm-1": 158, "symmetry": "Ag", "relative_intensity": null, "raman_active": true, "kinetic_energy": "P 64%, Al 27%"}, {"frequency_cm-1": 161, "symmetry": "B2u (∥ b)", "relative_intensity": 3, "raman_active": false, "kinetic_energy": "P 52%, Al 31%, Ba 17%"}, {"frequency_cm-1": 162, "symmetry": "B2g", "relative_intensity": null, "raman_active": true, "kinetic_energy": "P 58%, Al 27%"}, {"frequency_cm-1": 162, "symmetry": "Au", "relative_intensity": null, "raman_active": false, "kinetic_energy": "P 57%, Al 39%"}, {"frequency_cm-1": 164, "symmetry": "B3g", "relative_intensity": null, "raman_active": true, "kinetic_energy": "P 78%, Al 18%"}, {"frequency_cm-1": 176, "symmetry": "Ag", "relative_intensity": null, "raman_active": true, "kinetic_energy": "P 56%, Al 34%"}, {"frequency_cm-1": 177, "symmetry": "B1g", "relative_intensity": null, "raman_active": true, "kinetic_energy": "P 53%, Al 46%"}, {"frequency_cm-1": 178, "symmetry": "B3g", "relative_intensity": null, "raman_active": true, "kinetic_energy": "P 54%, Al 45%"}, {"frequency_cm-1": 183, "symmetry": "B2g", "relative_intensity": null, "raman_active": true, "kinetic_energy": "P 55%, Al 33%"}, {"frequency_cm-1": 194, "symmetry": "B3u (∥ a)", "relative_intensity": 4, "raman_active": false, "kinetic_energy": "P 86%"}, {"frequency_cm-1": 195, "symmetry": "B1u (∥ c)", "relative_intensity": 14, "raman_active": false, "kinetic_energy": "P 68%, Al 24%"}, {"frequency_cm-1": 199, "symmetry": "B3g", "relative_intensity": null, "raman_active": true, "kinetic_energy": "P 55%, Al 44%"}, {"frequency_cm-1": 204, "symmetry": "B1g", "relative_intensity": null, "raman_active": true, "kinetic_energy": "P 49%, Al 48%"}, {"frequency_cm-1": 205, "symmetry": "Ag", "relative_intensity": null, "raman_active": true, "kinetic_energy": "P 94%"}, {"frequency_cm-1": 206, "symmetry": "B1u (∥ c)", "relative_intensity": 0, "raman_active": false, "kinetic_energy": "P 81%"}, {"frequency_cm-1": 207, "symmetry": "B3u (∥ a)", "relative_intensity": 0, "raman_active": false, "kinetic_energy": "P 65%, Al 35%"}, {"frequency_cm-1": 212, "symmetry": "Au", "relative_intensity": null, "raman_active": false, "kinetic_energy": "P 83%, Al 17%"}, {"frequency_cm-1": 216, "symmetry": "B3u (∥ a)", "relative_intensity": 2, "raman_active": false, "kinetic_energy": "P 90%"}, {"frequency_cm-1": 216, "symmetry": "B2u (∥ b)", "relative_intensity": 0, "raman_active": false, "kinetic_energy": "P 82%, Al 17%"}, {"frequency_cm-1": 221, "symmetry": "B1u (∥ c)", "relative_intensity": 0, "raman_active": false, "kinetic_energy": "P 92%"}, {"frequency_cm-1": 224, "symmetry": "B2g", "relative_intensity": null, "raman_active": true, "kinetic_energy": "P 90%"}, {"frequency_cm-1": 229, "symmetry": "B3u (∥ a)", "relative_intensity": 5, "raman_active": false, "kinetic_energy": "P 96%"}, {"frequency_cm-1": 235, "symmetry": "B1u (∥ c)", "relative_intensity": 6, "raman_active": false, "kinetic_energy": "P 91%"}, {"frequency_cm-1": 238, "symmetry": "B2g", "relative_intensity": null, "raman_active": true, "kinetic_energy": "P 83%, Al 15%"}, {"frequency_cm-1": 243, "symmetry": "Ag", "relative_intensity": null, "raman_active": true, "kinetic_energy": "P 83%, Al 16%"}, {"frequency_cm-1": 258, "symmetry": "B2g", "relative_intensity": null, "raman_active": true, "kinetic_energy": "P 70%, Al 27%"}, {"frequency_cm-1": 259, "symmetry": "Ag", "relative_intensity": null, "raman_active": true, "kinetic_energy": "P 72%, Al 26%"}, {"frequency_cm-1": 270, "symmetry": "Au", "relative_intensity": null, "raman_active": false, "kinetic_energy": "P 63%, Al 37%", "motion": "stretches Al–P"}, {"frequency_cm-1": 272, "symmetry": "B2u (∥ b)", "relative_intensity": 15, "raman_active": false, "kinetic_energy": "P 54%, Al 46%", "motion": "stretches Al–P"}, {"frequency_cm-1": 289, "symmetry": "B1g", "relative_intensity": null, "raman_active": true, "kinetic_energy": "P 53%, Al 46%", "motion": "stretches Al–P"}, {"frequency_cm-1": 293, "symmetry": "B3g", "relative_intensity": null, "raman_active": true, "kinetic_energy": "P 52%, Al 47%", "motion": "stretches Al–P"}, {"frequency_cm-1": 298, "symmetry": "B3g", "relative_intensity": null, "raman_active": true, "kinetic_energy": "P 50%, Al 49%", "motion": "stretches Al–P"}, {"frequency_cm-1": 302, "symmetry": "B1g", "relative_intensity": null, "raman_active": true, "kinetic_energy": "Al 53%, P 47%", "motion": "stretches Al–P"}, {"frequency_cm-1": 304, "symmetry": "Ag", "relative_intensity": null, "raman_active": true, "kinetic_energy": "P 58%, Al 42%", "motion": "stretches Al–P"}, {"frequency_cm-1": 305, "symmetry": "B2g", "relative_intensity": null, "raman_active": true, "kinetic_energy": "P 56%, Al 44%", "motion": "stretches Al–P"}, {"frequency_cm-1": 306, "symmetry": "Au", "relative_intensity": null, "raman_active": false, "kinetic_energy": "P 52%, Al 47%", "motion": "stretches Al–P"}, {"frequency_cm-1": 312, "symmetry": "B2u (∥ b)", "relative_intensity": 78, "raman_active": false, "kinetic_energy": "P 57%, Al 43%", "motion": "stretches Al–P"}, {"frequency_cm-1": 312, "symmetry": "B1u (∥ c)", "relative_intensity": 15, "raman_active": false, "kinetic_energy": "P 89%", "motion": "stretches Al–P"}, {"frequency_cm-1": 316, "symmetry": "B3u (∥ a)", "relative_intensity": 0, "raman_active": false, "kinetic_energy": "P 96%"}, {"frequency_cm-1": 337, "symmetry": "B2u (∥ b)", "relative_intensity": 44, "raman_active": false, "kinetic_energy": "P 51%, Al 49%", "motion": "stretches Al–P"}, {"frequency_cm-1": 338, "symmetry": "B3g", "relative_intensity": null, "raman_active": true, "kinetic_energy": "P 78%, Al 22%", "motion": "stretches Al–P"}, {"frequency_cm-1": 338, "symmetry": "Au", "relative_intensity": null, "raman_active": false, "kinetic_energy": "Al 51%, P 49%", "motion": "stretches Al–P"}, {"frequency_cm-1": 338, "symmetry": "B2g", "relative_intensity": null, "raman_active": true, "kinetic_energy": "P 85%", "motion": "stretches Al–P"}, {"frequency_cm-1": 340, "symmetry": "Ag", "relative_intensity": null, "raman_active": true, "kinetic_energy": "P 86%", "motion": "stretches Al–P"}, {"frequency_cm-1": 343, "symmetry": "B1g", "relative_intensity": null, "raman_active": true, "kinetic_energy": "P 81%, Al 18%", "motion": "stretches Al–P"}, {"frequency_cm-1": 355, "symmetry": "B1u (∥ c)", "relative_intensity": 21, "raman_active": false, "kinetic_energy": "Al 58%, P 41%", "motion": "stretches Al–P"}, {"frequency_cm-1": 360, "symmetry": "B3u (∥ a)", "relative_intensity": 100, "raman_active": false, "kinetic_energy": "Al 61%, P 39%", "motion": "stretches Al–P"}, {"frequency_cm-1": 379, "symmetry": "Ag", "relative_intensity": null, "raman_active": true, "kinetic_energy": "Al 61%, P 39%", "motion": "stretches Al–P"}, {"frequency_cm-1": 382, "symmetry": "Au", "relative_intensity": null, "raman_active": false, "kinetic_energy": "Al 57%, P 43%", "motion": "stretches Al–P"}, {"frequency_cm-1": 384, "symmetry": "B2u (∥ b)", "relative_intensity": 96, "raman_active": false, "kinetic_energy": "Al 58%, P 42%", "motion": "stretches Al–P"}, {"frequency_cm-1": 384, "symmetry": "B2g", "relative_intensity": null, "raman_active": true, "kinetic_energy": "Al 58%, P 42%", "motion": "stretches Al–P"}, {"frequency_cm-1": 386, "symmetry": "B3g", "relative_intensity": null, "raman_active": true, "kinetic_energy": "Al 61%, P 39%", "motion": "stretches Al–P"}, {"frequency_cm-1": 392, "symmetry": "B1u (∥ c)", "relative_intensity": 69, "raman_active": false, "kinetic_energy": "Al 59%, P 41%", "motion": "stretches Al–P"}, {"frequency_cm-1": 395, "symmetry": "B1g", "relative_intensity": null, "raman_active": true, "kinetic_energy": "Al 60%, P 39%", "motion": "stretches Al–P"}, {"frequency_cm-1": 412, "symmetry": "B3u (∥ a)", "relative_intensity": 6, "raman_active": false, "kinetic_energy": "Al 57%, P 43%", "motion": "stretches Al–P"}, {"frequency_cm-1": 419, "symmetry": "B1u (∥ c)", "relative_intensity": 0, "raman_active": false, "kinetic_energy": "Al 68%, P 32%", "motion": "stretches Al–P"}, {"frequency_cm-1": 425, "symmetry": "B2g", "relative_intensity": null, "raman_active": true, "kinetic_energy": "Al 68%, P 32%", "motion": "stretches Al–P"}, {"frequency_cm-1": 432, "symmetry": "Ag", "relative_intensity": null, "raman_active": true, "kinetic_energy": "Al 68%, P 32%", "motion": "stretches Al–P"}, {"frequency_cm-1": 438, "symmetry": "B3u (∥ a)", "relative_intensity": 4, "raman_active": false, "kinetic_energy": "Al 64%, P 35%", "motion": "stretches Al–P"}]}, "ground_state": {"method": "r²SCAN+rVV10", "program": "dft", "energy_above_hull_meV_per_atom": 0, "magnetic_order": "none"}, "notes_on_the_results": {"notes": ["The second strongest line, at 384 cm⁻¹, is 96% as strong as the strongest, so a small error could make them change places.", "The Born charges, as means over directions and each element's atoms, are 2.71 for Ba, 2.16 for Al and −3.11 for P. A line's dipole needn't follow from the mean Born charges, since their principal values run from 1.62 to 3.13 for Al and from −3.67 to −2.47 for P.", "The remaining notes are on the crystal's structure and ground state.", "An estimate puts this formula's other structure higher. It rests on a stored DFT result in the DFT code's r²SCAN, shifted by a fit to the scale of the DFT code's r²SCAN+rVV10. Only the shift depends on a structure that a learned potential relaxed."]}, "run_times": {"this_property": ["r²SCAN+rVV10 finite-difference Γ-point phonons with their ground state (36 atoms, 16 k-points): 4.9 min on 16 vCPUs (AMD EPYC).", "r²SCAN DFPT permittivity and Born charges with their ground state (36 atoms, 16 k-points, further k-points of its own for the field's response): 91 s on 16 vCPUs (AMD EPYC).", "Together these used 1.7 vCPU-hours."]}}